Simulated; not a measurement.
{"formula": "Hf6MnGe2", "space_group": "P-62m", "property": "magnetic ordering temperature, exchange couplings and magnons", "method": {"name": "r²SCAN linear response, with a classical Monte Carlo", "program": "The DFT code and UppASD 6.0.2"}, "notes": ["The spins are turned slightly, with all the electrons free to relax, and the energy is mapped on E = −Σ J e·e over pairs of unit vectors, so a positive J favours parallel spins.", "The Curie–Weiss temperature is much rougher than an ordering temperature, and can have the wrong sign where couplings compete.", "A coupling's neighbours are the number of such pairs that an atom of its first site has, on average.", "The values leave out spin–orbit coupling.", "The remaining notes are on the crystal's structure and ground state.", "r²SCAN can give a metal moments that are too large, or that the real one lacks, and can choose the wrong order."], "structure": {"cell": {"a": 7.382, "c": 3.688}, "sites": [["Hf", "3f", 0.4056, 0, 0], ["Hf", "3g", 0.7508, 0, 0.5], ["Mn", "1a", 0, 0, 0], ["Ge", "2d", "1/3", "2/3", 0.5]], "relaxed_in": "r²SCAN", "starting_structure": "a calculated one from the Alexandria database"}, "values": {"curie_temperature_K": 340, "mean_field_temperature_K": 505, "curie_weiss_temperature_K": 505, "model_keeps_the_order": true, "magnon_bandwidth_meV": 184, "spin_wave_stiffness_meV_Å2": 543, "exchange_stiffness_pJ_per_m": 3.2, "mean_spins_with_what_they_induce_μB": {"Mn": 2.57}, "chief_couplings": [{"pair": "Mn–Mn", "distance_Å": 3.69, "neighbours": 2, "J_meV": 40.4}, {"pair": "Mn–Mn", "distance_Å": 7.38, "neighbours": 2, "J_meV": 6.9}, {"pair": "Mn–Mn", "distance_Å": 7.38, "neighbours": 6, "J_meV": -0.8}, {"pair": "Mn–Mn", "distance_Å": 8.25, "neighbours": 12, "J_meV": 2.7}, {"pair": "Mn–Mn", "distance_Å": 10.44, "neighbours": 12, "J_meV": 0.7}]}, "ground_state": {"method": "r²SCAN", "program": "dft", "energy_above_hull_meV_per_atom": 63, "magnetic_order": "ferromagnetic"}, "notes_on_the_results": {"notes": ["In this calculation it is a metal.", "All of one atom's couplings add up to: Mn +131 meV. The model fades them out between 12 and 24 Å, and each sum is of the faded ones, though the chief couplings are given whole.", "In the model this order is stable against every small turn, so no spiral, canting or other order lies lower.", "The magnons are from linear spin-wave theory without anisotropy. Their stiffness is the geometric mean of three principal values that run from 390 to 1100 meV Å². The higher magnons would be broadened by the electrons' spin flips.", "The response is on a k-mesh of 686 points, with a smearing of 0.1 eV.", "A metal's distant couplings converge slowly. In our test on 142 metals of up to 16 atoms, by the force theorem, a k-mesh 1.5 times as fine, with the couplings faded out by 36 Å, changed the mean-field temperature by a median 1%. It changed those stiffnesses and magnon speeds that we would give as values by a median 3%, and one in ten by over 14%, and it reversed the order's stability against small turns in 9 of the metals."]}, "run_times": {"this_property": ["r²SCAN single point (9 atoms, 128 k-points, spin-polarised, light settings): 43 s on 4 vCPUs (Intel Xeon).", "r²SCAN single point with exchange couplings (9 atoms, 686 k-points, spin-polarised): 6.2 min on 16 vCPUs (Intel Xeon).", "UppASD, classical Heisenberg Monte Carlo temperature scan with the model's ground state and spin waves (1 spin and 168 couplings per cell, supercells of some thousands of spins): 3.5 min on 2 vCPUs (AMD EPYC).", "Together these used 1.8 vCPU-hours."]}}